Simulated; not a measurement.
{"formula": "C18H16FN", "space_group": "P-1", "property": "spin–orbit splittings at the band edges", "method": {"name": "r²SCAN with spin–orbit coupling", "program": "dft", "known_error": "In our tests on 11 semiconductors with no atom heavier than tellurium, r²SCAN's split-off energies were typically 5% under the measured ones (in Carrier and Wei, arXiv:cond-mat/0403409), while its gaps are usually too narrow, and its spin splittings have had only one test against measurement (Sakano et al., arXiv:1205.3005)."}, "notes": ["The bands, and so the gap, were made self-consistent with spin–orbit coupling, with no atom moved.", "The crystal has an inversion, which with time reversal keeps every level twofold, so no band's spins are split.", "Coordinates of k are in the reciprocal axes of the conventional cell.", "The remaining notes are on the crystal's structure and ground state.", "In a crystal of molecules, the gap in r²SCAN+rVV10 was typically 35 to 45% narrower than by G₀W₀ in our tests."], "values": {"r²SCAN_gap_without_the_coupling_eV": 3.28, "r²SCAN_gap_with_the_coupling_eV": 3.28, "valence_top_at": "zone-boundary point k = (0.5, −0.5, 0.5)", "conduction_bottom_at": "zone-boundary point k = (0, 0, 0.5)", "valence_spin_splitting_meV": 0, "valence_spin_splitting_coefficient_α_eV_Å": 0, "conduction_spin_splitting_meV": 0, "conduction_spin_splitting_coefficient_α_eV_Å": 0}, "structure": {"cell": {"a": 8.635, "b": 9.521, "c": 9.567, "alpha": 108.84, "beta": 100.36, "gamma": 114.41}, "sites": [["C", "2i", 0.0256, 0.1159, 0.2704], ["C", "2i", 0.028, 0.2051, 0.4187], ["C", "2i", 0.1081, 0.7642, 0.3708], ["C", "2i", 0.1118, 0.8693, 0.5291], ["C", "2i", 0.119, 0.0505, 0.8239], ["C", "2i", 0.1726, 0.6396, 0.3832], ["C", "2i", 0.1934, 0.5414, 0.2299], ["C", "2i", 0.232, 0.6357, 0.1284], ["C", "2i", 0.244, 0.7967, 0.1725], ["C", "2i", 0.2557, 0.0361, 0.6289], ["C", "2i", 0.261, 0.5651, 0.9907], ["C", "2i", 0.2602, 0.1287, 0.777], ["C", "2i", 0.2829, 0.8807, 0.0762], ["C", "2i", 0.3008, 0.6489, 0.8958], ["C", "2i", 0.311, 0.8077, 0.9394], ["C", "2i", 0.3564, 0.5266, 0.2949], ["C", "2i", 0.3584, 0.7275, 0.5176], ["C", "2i", 0.4465, 0.6298, 0.4495], ["H", "2i", 0.0341, 0.3132, 0.7127], ["H", "2i", 0.069, 0.5436, 0.4055], ["H", "2i", 0.0705, 0.4146, 0.1566], ["H", "2i", 0.1314, 0.1742, 0.2276], ["H", "2i", 0.141, 0.3354, 0.4947], ["H", "2i", 0.198, 0.9706, 0.3166], ["H", "2i", 0.251, 0.4404, 0.9578], ["H", "2i", 0.2901, 1.0043, 0.1096], ["H", "2i", 0.322, 0.5902, 0.7887], ["H", "2i", 0.3404, 0.8757, 0.8673], ["H", "2i", 0.3426, 0.7237, 0.6274], ["H", "2i", 0.3671, 0.0957, 0.592], ["H", "2i", 0.3735, 0.2575, 0.8554], ["H", "2i", 0.3974, 0.4478, 0.2188], ["H", "2i", 0.4416, 0.8642, 0.5475], ["H", "2i", 0.4278, 0.3533, 0.481], ["N", "2i", 0.223, 0.8746, 0.3123], ["F", "2i", 0.1224, 0.1408, 0.9679]], "relaxed_in": "r²SCAN+rVV10", "starting_structure": "a measured one from the Crystallography Open Database"}, "ground_state": {"method": "r²SCAN+rVV10", "program": "dft", "energy_above_hull_meV_per_atom": 201, "magnetic_order": "none"}, "notes_on_the_results": {"notes": ["Without the coupling, neither edge is a threefold level that lies clear of the other bands, so no split-off energy is given.", "The remaining notes are on the crystal's structure and ground state.", "Its volume ends 6% smaller than in the measured structure from which it began. The calculation leaves out thermal and zero-point expansion."]}, "run_times": {"this_property": ["r²SCAN single point, 2 runs (72 atoms): 5 s (18 k-points) and 14 s (64 k-points) on 16 vCPUs (AMD EPYC).", "r²SCAN single point with band energies, 2 runs (72 atoms, 18 k-points): 7 s (bands at 14 k-points) and 22 s (bands at 80 k-points) on 16 vCPUs (AMD EPYC).", "r²SCAN+SOC single point with band energies (72 atoms, 18 k-points, with a search for the band edges over many further k-points): 18 s on 16 vCPUs (AMD EPYC).", "Together these used 18 vCPU-minutes."]}}